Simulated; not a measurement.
{"formula": "C10H9Cl2NO3", "space_group": "P-1", "property": "effective masses", "method": {"name": "r²SCAN+rVV10 without spin–orbit coupling or phonons, as the bare bands' conductivity masses, averaged over each edge's carriers at 300 K", "program": "The DFT code and BoltzTraP2 26.3.1"}, "notes": ["A carrier's mass is the harmonic mean over directions.", "The distance to the next band is the least at one k-point, among the states within 0.1 eV of the edge.", "A density-of-states mass gives the effective density of states at 300 K, and can lie under the conductivity mass where a band isn't parabolic.", "Values are capped at 50 mₑ. A heavier mass is only rough, and the interpolation's noise can make it far too light.", "Coordinates of k are in the reciprocal axes of the conventional cell.", "The remaining notes are on the crystal's structure and ground state.", "In a crystal of molecules, the gap in r²SCAN+rVV10 was typically 35 to 45% narrower than by G₀W₀ in our tests."], "caution": "The crystal's structure or ground state is in some doubt; see the notes after the results.", "structure": {"cell": {"a": 7.078, "b": 7.722, "c": 10.607, "alpha": 83.82, "beta": 87.36, "gamma": 65.72}, "sites": [["C", "2i", 0.0609, 0.2374, 0.1256], ["C", "2i", 0.1003, 0.2532, 0.2593], ["C", "2i", 0.1056, 0.649, 0.9421], ["C", "2i", 0.2119, 0.1817, 0.5144], ["C", "2i", 0.2251, 0.0349, 0.4435], ["C", "2i", 0.2627, 0.1451, 0.6419], ["C", "2i", 0.2872, 0.8511, 0.5081], ["C", "2i", 0.3274, 0.9619, 0.7057], ["C", "2i", 0.3372, 0.816, 0.6366], ["C", "2i", 0.3819, 0.9262, 0.8437], ["H", "2i", 0.0397, 0.6551, 0.6928], ["H", "2i", 0.1789, 0.1217, 0.0798], ["H", "2i", 0.1661, 0.3253, 0.4698], ["H", "2i", 0.2192, 0.3091, 0.2646], ["H", "2i", 0.2554, 0.2624, 0.6925], ["H", "2i", 0.2418, 0.9607, 0.9019], ["H", "2i", 0.458, 0.016, 0.8678], ["H", "2i", 0.3901, 0.6703, 0.6796], ["H", "2i", 0.517, 0.223, 0.1295], ["O", "2i", 0.1769, 0.0613, 0.3199], ["O", "2i", 0.2743, 0.5595, 0.5085], ["O", "2i", 0.34, 0.6891, 0.3302], ["N", "2i", 0.3013, 0.6906, 0.4441], ["Cl", "2i", 0.1379, 0.6819, 0.0963], ["Cl", "2i", 0.3093, 0.4594, 0.8848]], "relaxed_in": "r²SCAN+rVV10", "starting_structure": "a measured one from the Crystallography Open Database"}, "values": {"electron_mass_mₑ": 10, "electron_masses_by_direction_mₑ": {"at 12° from [1−10]": 5.4, "at 18° from a": 13, "at 5° from the normal to the ab plane": 35}, "electron_density_of_states_mass_mₑ": 7.4, "effective_density_of_conduction_states_at_300_K_per_cm3": 5.1e+20, "conduction_bottom_at": "zone-boundary point k = (0.5, 0.5, 0)", "distance_to_the_next_conduction_band_eV": 0.04, "hole_mass_mₑ": 10, "hole_masses_by_direction_mₑ": {"along a": 3.7, "at 10° from the normal to the ab plane": "over 50", "at 16° from the normal to the ac plane": "over 50"}, "hole_density_of_states_mass_mₑ": 11, "effective_density_of_valence_states_at_300_K_per_cm3": 8.6e+20, "valence_top_at": "zone-boundary point k = (0.5, 0.5, 0.5)", "distance_to_the_next_valence_band_eV": 0.22}, "ground_state": {"method": "r²SCAN+rVV10", "program": "dft", "energy_above_hull_meV_per_atom": 439, "magnetic_order": "none"}, "notes_on_the_results": {"notes": ["Holes, whose edge lies at the zone-boundary point k = (0.5, 0.5, 0.5): 3.69 mₑ along a, 65 at 10° from the normal to the ab plane and 550 at 16° from the normal to the ac plane, with a harmonic mean of 10.4. Their density-of-states mass, with all bands and valleys, is 10.6 mₑ. At the edge's own wavevector, the next band lies 0.43 eV lower. Among the states within 0.1 eV of the edge, that vertical distance falls to about 0.22 eV.", "The remaining notes are on the crystal's structure and ground state.", "Its volume ends 9% smaller and its cell's a ends 6% shorter than in the measured structure from which it began. The calculation leaves out thermal and zero-point expansion."], "on_the_method": {"known_error": "We have no test on crystals of molecules or on bands as narrow as its electrons' and holes', whose masses depend strongly on the functional, and whose real carriers often hop as small polarons."}}, "run_times": {"this_property": ["r²SCAN+rVV10 single point with band energies, 5 runs (50 atoms, 18 k-points): from 14 s (bands at 1 k-point) to 99 s (bands at 320 k-points) on 16 vCPUs (Intel Xeon), summing to 4.8 min.", "BoltzTraP2, band interpolation and Boltzmann transport (50 atoms, 4 bands, 303 irreducible k-points): 3 s on 4 vCPUs (Intel Xeon).", "Together these used 77 vCPU-minutes."]}}